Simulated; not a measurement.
{"formula": "Ta4Mo", "space_group": "I4/mmm", "property": "optical response and colour of a metal", "method": {"name": "r²SCAN", "program": "dft", "known_error": "In our tests on 21 metals, its reflectance near 633 nm missed the measured one by 4 percentage points in the median, but by 19 to 28 in copper, TiN and AuAl₂, and in an earlier test by 38 in VN."}, "notes": ["The spectrum is that of independent particles, without local fields or spin–orbit coupling. The free electrons' damping isn't calculated, but taken as 0.1 eV. The transitions between bands are smeared by 0.1 eV, and their lifetimes, which would smooth peaks and dips, are left out.", "A reflectance is a flat surface's at normal incidence, and the colour is that of its mirror reflection in daylight. They and ε are means over polarisations. The film is free-standing and has that mean ε, and the sunlight is AM1.5G. The sphere is far smaller than the wavelength, and a value for a range is a mean over photon energy.", "The lowest plasmon is taken as the first energy at which ε₁ rises through zero with an ε₂ under 2, or under 5 if that zero is sharp. The strongest peak of energy loss can lie far higher. Over 8 eV ε₁ often grazes zero, so the plasmon can be many eV wide, and another zero could have counted. Its energy hasn't been tested against measurement.", "The remaining notes are on the crystal's structure and ground state.", "Another structure of this formula, one from Alexandria in space group I4/m, lies 19 meV per atom below the crystal."], "structure": {"cell": {"a": 3.256, "c": 16.481}, "sites": [["Ta", "4e", 0, 0, 0.1993], ["Ta", "4e", 0, 0, 0.4047], ["Mo", "2a", 0, 0, 0]], "relaxed_in": "r²SCAN", "starting_structure": "a calculated one from the Alexandria database"}, "values": {"unscreened_plasma_energy_of_free_electrons_eV": 7.63, "least_unscreened_plasma_energy_over_polarisations_eV": 6.76, "polarisation_of_plasmon_and_onset": "across c", "lowest_plasmon_eV": 22.58, "interband_onset_eV": null, "reflectance_percent": {"450 nm": 49, "550 nm": 49, "633 nm": 49, "650 nm": 49}, "permittivity_at_633_nm": {"ε1": 0.72, "ε2": 15}, "interband_ε2": {"0.5 eV": 43, "0.75 eV": 21, "1 eV": 17, "1.25 eV": 11, "1.5 eV": 10, "2 eV": 15, "3 eV": 18, "5 eV": 16}, "colour_CIELAB": {"L*": 75, "a*": 0, "b*": 0, "C*": 0}, "sunlight_absorbed_by_an_opaque_piece_percent": 35, "daylight_through_a_10_nm_film_percent": 26, "width_of_hyperbolic_range_eV": 0.0, "absorption_of_a_small_sphere_in_water_um2_per_um3": {"400 to 700 nm": 14, "700 to 1350 nm": 5.9}, "mean_interband_ε2_from_800_to_2500_nm": 18}, "ground_state": {"method": "r²SCAN", "program": "dft", "energy_above_hull_meV_per_atom": 20, "magnetic_order": "none"}, "notes_on_the_results": {"notes": ["The free electrons' plasma energy is 7.63 eV (8.0 across c and 6.8 along c). The plasmon is given for light polarised across c, where the crystal conducts best. That polarisation's ε₁ first rises through zero at 1.90 eV, but with an ε₂ of 15 that is too damped to count as a plasmon. The lowest zero that is sharp, or has little loss, is the plasmon at 22.58 eV.", "Up to 8 eV, the mean ε₂ of the transitions between bands has local peaks of 18 at 3.0 eV and 18 at 5.7 eV. For light polarised across c, the ε₂ of the transitions between bands is already over 1 at 0.3 eV, the lowest energy that is looked at, so no onset is given. A clear window, in which it stays under 1 just above the plasmon, is looked for only where the plasmon lies under 5 eV.", "The absorption of a small sphere of it in water has no strong, clear peak between 0.5 and 5 eV, but rises to 31 μm² per μm³ by 5 eV. The sphere's plasmon needs ε₁ near −3.5 and a small ε₂.", "From 4.52 eV to 4.68 eV, ε₁ is negative for one polarisation and positive for another. But to count as hyperbolic it has to be larger in size than ε₂ in both, and no such range is 0.05 eV wide. Within that stretch it comes nearest at 4.60 eV, where ε is −0.32 + 14i across c and 0.51 + 16i along c."]}, "run_times": {"this_property": ["r²SCAN single point with independent-particle optics (5 atoms, 675 k-points, 87 bands, k·p interpolation between the k-points): 80 s on 4 vCPUs (AMD EPYC)."]}}